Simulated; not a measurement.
{"formula": "Ag2Sc2HfS6", "space_group": "P-31m", "property": "Seebeck coefficient against doping and temperature", "of": {"carriers": "electrons"}, "method": {"name": "Boltzmann equation at a constant relaxation time, on HSE06's bands with spin–orbit coupling, as our own script fitted them to its levels and r²SCAN's", "program": "The DFT code and BoltzTraP2 26.3.1", "known_error": "In our only tests with gaps over 1 eV in r²SCAN, on three oxides and TiCoSb, whose gaps reach 2.2 eV, it fell short of all 14 measured coefficients, typically by a third."}, "notes": ["BoltzTraP2 interpolated the bands from 583 k-points that symmetry leaves distinct, and misses further points near the edges by about 2 meV.", "Each mass is that of one parabolic band with as many electrons and the same conductivity or Seebeck coefficient.", "The values without an axis are for grains of all orientations side by side.", "While one sign of carrier conducts, the coefficient depends on how the relaxation time changes with energy, and not on its length. The second set of values has scattering in proportion to the density of states, which in doped crystals missed measurements by more, nearly always falling short, and sometimes had the wrong sign.", "The highest power factor is sought among the dopings of 10¹⁷ to 10²¹ per cm³ that give the coefficient the carriers' own sign, and leave the Fermi level within 0.5 eV of the gap.", "Doping only moves the Fermi level in the static crystal's bands, which is crude at 10²¹ per cm³. Phonon drag and polarons are left out, and whether the crystal can be so doped or so heated isn't calculated.", "The remaining notes are on the crystal's structure and ground state.", "r²SCAN puts Cu's and Ag's filled d levels too high, so such a compound's gap is typically 0.6 to 1.1 eV too narrow, and can close."], "caution": "Some of these results are doubtful; see the notes after them.", "values": {"net_doping_per_cm3": [1e+18, 1e+19, 1e+20, 1e+21], "seebeck_coefficient_microvolt_per_K": {"300 K": [-564, -367, -181, -51], "600 K": [-656, -458, -264, -97], "900 K": [-707, -509, -313, -134]}, "seebeck_coefficient_with_scattering_by_density_of_states_microvolt_per_K": {"300 K": [-503, -307, -130, -35], "600 K": [-601, -403, -213, -65], "900 K": [-656, -458, -264, -94]}, "seebeck_coefficient_by_axis_microvolt_per_K": {"a": {"300 K": [-564, -367, -182, -53], "600 K": [-658, -460, -266, -101], "900 K": [-712, -514, -318, -140]}, "c": {"300 K": [-561, -364, -179, -44], "600 K": [-648, -450, -255, -79], "900 K": [-689, -491, -293, -103]}}, "conductivity_over_relaxation_time_1e18_per_ohm_m_s": {"300 K": [0.044, 0.43, 4.2, 35], "600 K": [0.039, 0.39, 3.9, 34], "900 K": [0.036, 0.36, 3.6, 32]}, "conductivity_over_relaxation_time_by_axis_1e18_per_ohm_m_s": {"a": {"300 K": [0.051, 0.51, 5.0, 41], "600 K": [0.046, 0.46, 4.6, 41], "900 K": [0.043, 0.43, 4.3, 39]}, "c": {"300 K": [0.029, 0.29, 2.8, 22], "600 K": [0.025, 0.25, 2.4, 20], "900 K": [0.022, 0.22, 2.1, 17]}}, "undoped_seebeck_coefficient_microvolt_per_K": {"900 K": 157}, "undoped_seebeck_coefficient_with_scattering_by_density_of_states_microvolt_per_K": {"900 K": 233}, "undoped_seebeck_coefficient_by_axis_microvolt_per_K": {"a": {"900 K": -86}, "c": {"900 K": 616}}, "undoped_conductivity_over_relaxation_time_1e18_per_ohm_m_s": {"900 K": 0.00017}, "undoped_conductivity_over_relaxation_time_by_axis_1e18_per_ohm_m_s": {"a": {"900 K": 0.00017}, "c": {"900 K": 0.00018}}, "undoped_carriers_of_each_sign_per_cm3": {"900 K": 2100000000000000.0}, "fermi_level_above_the_conduction_band_bottom_eV": {"300 K": [-0.1, -0.04, 0.03, 0.19], "600 K": [-0.27, -0.15, -0.02, 0.18], "900 K": [-0.45, -0.27, -0.09, 0.15]}, "conductivity_mass_in_electron_masses": {"300 K": [0.65, 0.65, 0.66, 0.81], "600 K": [0.72, 0.72, 0.73, 0.84], "900 K": [0.78, 0.78, 0.79, 0.88]}, "seebeck_mass_in_electron_masses": {"300 K": [1.7, 1.7, 1.8, 1.7], "600 K": [1.8, 1.8, 1.8, 1.7], "900 K": [1.7, 1.7, 1.7, 1.7]}, "highest_power_factor_over_relaxation_time_1e10_W_per_m_K2_s": {"300 K": 15, "600 K": 36, "900 K": 58}, "doping_at_that_power_factor_per_cm3": {"300 K": 2e+20, "600 K": 4e+20, "900 K": 7e+20}, "seebeck_coefficient_at_that_power_factor_microvolt_per_K": {"300 K": -134, "600 K": -151, "900 K": -155}, "gap_of_these_bands_eV": 1.82}, "structure": {"cell": {"a": 6.383, "c": 6.392}, "sites": [["Ag", "2c", "1/3", "2/3", 0], ["Sc", "2d", "1/3", "2/3", 0.5], ["Hf", "1b", 0, 0, 0.5], ["S", "6k", 0.3284, 0, 0.2735]], "relaxed_in": "r²SCAN", "starting_structure": "a calculated one from the Alexandria database"}, "ground_state": {"method": "r²SCAN", "program": "dft", "energy_above_hull_meV_per_atom": 20, "magnetic_order": "none"}, "notes_on_the_results": {"notes": ["The bands are r²SCAN's, corrected by a fit to HSE06's own levels at 40 k-points. Near the edges the fit misses a point that is left out of it by about 3 meV, on average.", "The bands have a gap of 1.82 eV, against a gap of 1.23 eV in r²SCAN with spin–orbit coupling.", "Within 0.3 eV of their bottom, the conduction bands have minima at L (one valley), at L (2 valleys) and at a point near k = (0.67, −0.33, 0.43) (2 valleys, 0.17 eV higher). Here k is in the reciprocal axes of the conventional cell. Valleys with a barrier of under 15 meV between them count as one.", "The undoped values hang on the gap, and the coefficient above all on the assumption that electrons and holes have the same relaxation time. At 900 K they hold only for a perfect crystal, since a real one's defects can outnumber so few carriers. At 900 K the coefficient can be tens of μV/K off, since the sums count no state over 18 kT from the Fermi level. At 300 and 600 K the gap is too wide for the sums to give them.", "The remaining notes are on the crystal's structure and ground state.", "The crystal's relaxation began in space group C2/m with 11 atoms in the primitive cell, and ended within 0.03 Å of the higher symmetry of space group P-31m."]}, "run_times": {"this_property": ["r²SCAN+SOC single point with band energies, 10 runs (11 atoms, 36 k-points): from 6 s (bands at 4 k-points) to 51 s (bands at 100 k-points) on 16 vCPUs, summing to 3.7 min.", "Gaussian-process model of a hybrid's correction to the bands, 3 runs: 2 to 3 s each on 4 vCPUs (AMD EPYC), summing to 7 s.", "HSE06+SOC single point with band energies, 2 runs (11 atoms, 3×3×3 k-mesh, light settings): 3.5 min (bands at 12 k-points) and 4.1 min (bands at 18 k-points) on 16 vCPUs (Intel Xeon).", "BoltzTraP2, band interpolation and Boltzmann transport (11 atoms, 7 bands, 583 irreducible k-points): 7 s on 4 vCPUs (AMD EPYC).", "BoltzTraP2, band interpolation and search for valleys (11 atoms, 7 bands, 583 irreducible k-points): 5 s on 4 vCPUs (AMD EPYC).", "Together these used 3.0 vCPU-hours."]}}